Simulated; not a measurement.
{"formula": "Pd5Bi2", "space_group": "C2/m", "property": "plasma frequency and Fermi velocity", "method": {"name": "r²SCAN", "program": "The DFT code and BoltzTraP2 26.3.1", "known_error": "In our tests on 28 metals, its plasma frequencies missed the measured ones by 13% in the median and were mostly too high, most of all in the magnets Fe and FeSn, at 1.7 and 2.6 times the measured."}, "notes": ["BoltzTraP2 interpolated the bands from 1814 irreducible k-points. The sums over the Fermi surface are at 300 K, without spin–orbit coupling. The plasma frequency is Drude's, unscreened. All electrons are taken to have one mean free path λ, which isn't calculated. Correlations that make electrons heavier are left out."], "caution": "The crystal's structure or ground state is in some doubt; see the notes after the results.", "values": {"plasma_frequency_eV": 3.76, "rms_fermi_velocity_1e5_m_per_s": 5.07, "resistivity_times_mean_free_path_1e-16_ohm_m2": 19.2, "lowest_plasma_frequency_eV": 2.95, "highest_plasma_frequency_eV": 4.49, "resistivity_times_mean_free_path_along_best_axis_1e-16_ohm_m2": 14.5, "resistivity_times_mean_free_path_along_worst_axis_1e-16_ohm_m2": 28.6}, "structure": {"cell": {"a": 14.292, "b": 5.863, "c": 6.785, "beta": 117.19}, "sites": [["Pd", "4g", 0, 0.249, 0], ["Pd", "4i", 0.132, 0, 0.8562], ["Pd", "4i", 0.4041, 0, 0.5883], ["Pd", "8j", 0.2268, 0.2517, 0.2639], ["Bi", "4i", 0.1006, 0, 0.4038], ["Bi", "4i", 0.3704, 0, 0.1445]], "relaxed_in": "r²SCAN", "starting_structure": "a calculated one from the Materials Project"}, "ground_state": {"method": "r²SCAN", "program": "dft", "energy_above_hull_meV_per_atom": 0, "magnetic_order": "none"}, "notes_on_the_results": {"notes": ["The plasma frequency is 4.49 eV at 9° from the normal to the ab plane, 3.67 along b and 2.95 at 9° from a, with a root mean square of 3.76. On their own k-mesh, these sums have 0.38 states per eV and atom at the Fermi level.", "The resistivity times λ is 14.5 × 10⁻¹⁶ Ω m² at 8° from the normal to the ab plane, 19.0 along b and 28.6 at 8° from a, with a harmonic mean of 19.2.", "The remaining notes are on the crystal's structure and ground state.", "Learned potentials relaxed some other structures of this formula and put them higher, and DFT didn't calculate them, so one may still be lower."]}, "run_times": {"this_property": ["r²SCAN single point with band energies, 9 runs (14 atoms, 200 k-points): from 14 s (bands at 95 k-points) to 70 s (bands at 604 k-points) on 16 vCPUs (AMD EPYC), summing to 5.7 min.", "BoltzTraP2, band interpolation and Boltzmann transport, 4 runs (14 atoms, 7 bands): from 3 s (95 irreducible k-points) to 13 s (1,814 irreducible k-points) on 4 vCPUs (AMD EPYC), summing to 25 s.", "Together these used 92 vCPU-minutes."]}}